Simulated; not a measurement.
{"formula": "BiGaO3", "space_group": "Pcca", "property": "orbital make-up of the electronic states", "method": {"name": "r²SCAN, with Löwdin's projections of the states", "program": "our DFT code", "known_error": "In our tests on 61 crystals, our DFT code and VASP agreed within 0.05 eV on a centre and 1 point on a share nine times in ten, but another choice of orbitals often changes a share by 10 to 60% of itself, and typically moves a centre by 0.1 eV, or by 0.3 for an early metal's d and 0.7 for a metal's p."}, "notes": ["Our DFT code projects the states on free atoms' orbitals, made orthogonal by Löwdin's method, and our own script averages over energy, so counts and shares are approximate.", "A shell's centre is the mean energy of the middle 80% of its filled states, over all its element's atoms, and its marks are the means around their 10% and 90% points. Its count includes its share of the bonds, so a formally empty shell has one too.", "What a shell has below the lowest energy that is counted, as in the 2s bands of N, O and F, is left out, so its count can be short.", "Energies are from the valence-band top, and states are counted down to −12 eV, or −17 for Bi 6s and Ga 4s. A shell may have gaps between its marks, so its centre is a mean and needn't be a level. Weight in a distant band can pull a mark far out, and the centre too.", "The shares of the highest filled and the lowest empty state are means over any states that are degenerate with them. Those within 0.3 eV can differ, since a flatter band nearby can outweigh that state.", "The rest of the states lies in shells that aren't named, such as most elements' outer s, or in no orbital, as between the atoms.", "These states are calculated without spin–orbit coupling, which would split Bi 6p.", "The remaining notes are on the crystal's structure and ground state.", "The measured crystal that matches it was made under high pressure, and may be only metastable at normal pressure.", "With spin–orbit coupling a gap in r²SCAN is usually too narrow, so it needn't be nearer the real one than the gap without."], "caution": "The crystal's structure or ground state is in some doubt; see the notes after the results.", "values": {"filled_shells": {"Bi 6s": {"electrons_per_atom": 1.7, "centre_eV": -8.24, "lower_mark_eV": -10.0, "upper_mark_eV": -0.9}, "Bi 6p": {"electrons_per_atom": 1.3, "centre_eV": -3.73, "lower_mark_eV": -5.3, "upper_mark_eV": -1.5}, "Ga 4s": {"electrons_per_atom": 0.5, "centre_eV": -5.93, "lower_mark_eV": -7.9, "upper_mark_eV": -4.1}, "Ga 4p": {"electrons_per_atom": 0.8, "centre_eV": -3.84, "lower_mark_eV": -6.0, "upper_mark_eV": -2.0}, "O 2p": {"electrons_per_atom": 5.0, "centre_eV": -2.7, "lower_mark_eV": -5.7, "upper_mark_eV": -0.9}}, "shares_within_0.3_eV_of_the_valence_band_top_percent": {"O 2p": 76, "Bi 6s": 14, "Bi 6p": 7, "Ga 4p": 1, "the rest": 2}, "shares_within_0.3_eV_of_the_conduction_band_bottom_percent": {"Bi 6p": 60, "O 2p": 9, "Ga 4s": 8, "Ga 4p": 3, "the rest": 20}, "shares_of_the_highest_filled_state_percent": {"O 2p": 78, "Bi 6s": 12, "Bi 6p": 7, "the rest": 2}, "shares_of_the_lowest_empty_state_percent": {"Bi 6p": 62, "Ga 4s": 8, "O 2p": 6, "Ga 4p": 3, "the rest": 21}}, "structure": {"cell": {"a": 5.432, "b": 5.141, "c": 9.967}, "sites": [["Bi", "4d", 0.25, 0, 0.1106], ["Ga", "4e", 0.25, 0.5, 0.3574], ["O", "4c", 0, 0.3625, 0.25], ["O", "8f", 0.0972, 0.2311, 0.9479]], "relaxed_in": "r²SCAN", "starting_structure": "a measured one from the Crystallography Open Database"}, "ground_state": {"method": "r²SCAN", "program": "our DFT code", "energy_above_hull_meV_per_atom": 16, "magnetic_order": "none"}, "notes_on_the_results": {"notes": ["The remaining notes are on the crystal's structure and ground state.", "Only estimates put some other structures of this formula higher, so one may still be lower. They rest partly on a stored DFT result in our DFT code's r²SCAN+rVV10, shifted by a fit to the scale of our DFT code's r²SCAN, and partly on a structure that a learned potential relaxed, and DFT didn't.", "Without spin–orbit coupling, a wide gap in r²SCAN of an oxide of Bi is typically within about 10% of the measured edge of absorption."]}, "run_times": {"this_property": ["Our DFT code, r²SCAN single point with density of states (20 atoms, 75 k-points, 660-point k-mesh for the density of states): 27 s on 16 vCPUs (AMD EPYC)."]}}